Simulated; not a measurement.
{"formula": "HfN", "space_group": "Fm-3m", "property": "sound speeds, the Debye temperature, and rough estimates of the thermal conductivity", "method": {"name": "Christoffel's equation for sound, starting from the crystal as relaxed in PBEsol", "program": "dft", "run_in": "PBEsol", "by_quantity": ["Debye temperature, longitudinal speed of sound, transverse speed of sound: PBEsol, from the elastic constants"], "in_general": "The elastic constants, from strained cells in the ground state's own method, give the speeds and the Debye temperature. Cahill's model gives the conductivity of a glass, and Slack's formula a rough one for the crystal, with no scattering calculated and the anharmonicity guessed from Poisson's ratio. In our test on 51 measured crystals, with r²SCAN's elastic constants, Slack's was typically off by a factor of 2.6, either way. The ground state's own program gives the stresses. Our own scripts fit the elastic constants to them, and apply the published formulas."}, "structure": {"cell": {"a": 4.501}, "sites": [["Hf", "4a", 0, 0, 0], ["N", "4b", 0.5, 0.5, 0.5]], "relaxed_in": "PBEsol", "starting_structure": "a measured one from the Crystallography Open Database"}, "values": {"longitudinal_sound_speed_of_a_polycrystal_in_km/s": 6.01, "shear_sound_speed_of_a_polycrystal_in_km/s": 3.43, "Debye_mean_of_the_sound_speeds_in_km/s": 3.76, "highest_sound_speed_in_any_direction_in_km/s": 6.72, "lowest_sound_speed_in_any_direction_in_km/s": 2.94, "acoustic_impedance_of_a_polycrystal_in_MRayl": 84.3, "Debye_temperature_from_the_elastic_constants_in_K": 498, "least_lattice_thermal_conductivity_at_300_K_by_Cahill's_model_in_W/(m_K)": 1.19, "lattice_thermal_conductivity_at_300_K_by_Slack's_formula_in_W/(m_K)": null}, "notes_on_the_results": {"notes": ["Sound, from the elastic constants by the DFT code's PBEsol: in a polycrystal 6.01 km/s lengthwise and 3.43 in shear, from a bulk modulus of 286 GPa, a shear modulus of 165 GPa and a density of 14.02 g/cm³. Its acoustic impedance is 84.3 MRayl.", "The three waves' speeds in km/s are 6.72, 2.94 and 2.94 along a. Over all directions they range from 2.94 to 6.72.", "Debye temperature: 498 K, from a mean speed of 3.76 km/s, which is over the single crystal's directions and weights the slowest waves most.", "Cahill's model gives 1.19 W/(m K) at 300 K for the conductivity that its lattice would have as a glass, which is roughly the least that it could have.", "In PBEsol it is a metal, whose electrons carry and scatter heat, so Slack's estimate is left out."]}, "run_times": {"this_calculation": ["PBEsol relaxation in a fixed cell for the elastic constants, 2 runs (2 atoms, 26×26×26 k-mesh, 1 step): 4 to 12 s each on 16 vCPUs (Intel Xeon)."]}}